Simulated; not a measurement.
{"formula": "Y6Rh2Te3S", "space_group": "C2/m", "property": "orbital make-up of the electronic states", "method": {"name": "r²SCAN+rVV10, with Löwdin's projections of the states", "program": "our DFT code", "known_error": "In our tests on 61 crystals, our DFT code and VASP agreed within 0.05 eV on a centre and 1 point on a share nine times in ten, but another choice of orbitals often changes a share by 10 to 60% of itself, and typically moves a centre by 0.1 eV, or by 0.3 for an early metal's d and 0.7 for a metal's p."}, "notes": ["Our DFT code projects the states on free atoms' orbitals, made orthogonal by Löwdin's method, and our own script averages over energy, so counts and shares are approximate.", "A shell's centre is the mean energy of the middle 80% of its filled states, over all its element's atoms, and its marks are the means around their 10% and 90% points. Its count includes its share of the bonds, so a formally empty shell has one too.", "Energies are from the Fermi level, and states are counted down to −12 eV, or −17 for Y 4d, Te 5s, Te 5p and S 3p. A shell may have gaps between its marks, so its centre is a mean and needn't be a level. Weight in a distant band can pull a mark far out, and the centre too.", "Densities of states are of both spins, and are converged to about 5%, except beside narrow peaks and in dips. Those at the Fermi level are averaged over about 0.1 eV, so beside a steep edge they take in its tail.", "The rest of the states lies in shells that aren't named, such as most elements' outer s, or in no orbital, as between the atoms. Most metals' empty p shells aren't projected on, so their neighbours' counts and shares take in part of that weight.", "The d shell of Y is wide enough to take in part of the neighbours' states, so its weight in the filled states and at the Fermi level can be too high.", "These states are calculated without spin–orbit coupling, which would split Te 5p."], "values": {"filled_shells": {"Y 4d": {"electrons_per_atom": 2.0, "centre_eV": -2.81, "lower_mark_eV": null, "upper_mark_eV": -0.3}, "Rh 4d": {"electrons_per_atom": 8.5, "centre_eV": -2.56, "lower_mark_eV": -3.2, "upper_mark_eV": -2.1}, "Te 5s": {"electrons_per_atom": 1.7, "centre_eV": -12.05, "lower_mark_eV": -12.4, "upper_mark_eV": -11.1}, "Te 5p": {"electrons_per_atom": 4.6, "centre_eV": -3.64, "lower_mark_eV": -5.0, "upper_mark_eV": -2.1}, "S 3p": {"electrons_per_atom": 4.7, "centre_eV": -4.86, "lower_mark_eV": -5.5, "upper_mark_eV": -3.4}}, "states_at_the_fermi_level_per_eV_per_atom": 0.52, "mean_states_per_eV_per_atom_in_ranges_from_the_fermi_level": {"−1.5 to 0 eV": 0.22, "−0.3 to 0 eV": 0.53, "0 to 0.3 eV": 0.46, "0 to 1.5 eV": 0.52}, "shares_at_the_fermi_level_percent": {"Y 4d": 72, "Te 5p": 6, "Rh 4d": 4, "S 3p": 1, "the rest": 17}, "states_at_the_fermi_level_per_eV_per_atom_of_its_element": {"Y 4d": 0.75, "Rh 4d": 0.13, "Te 5s": 0.009, "Te 5p": 0.12, "S 3p": 0.069}}, "structure": {"cell": {"a": 7.124, "b": 12.346, "c": 7.496, "beta": 108.69}, "sites": [["Y", "4i", 0.2271, 0, 0.2092], ["Y", "8j", 0.2399, 0.3286, 0.2101], ["Rh", "4g", 0, 0.1674, 0], ["Te", "2c", 0, 0, 0.5], ["Te", "4h", 0, 0.3367, 0.5], ["S", "2b", 0, 0.5, 0]], "relaxed_in": "r²SCAN+rVV10", "starting_structure": "a calculated one from the Alexandria database"}, "ground_state": {"method": "r²SCAN+rVV10", "program": "our DFT code", "energy_above_hull_meV_per_atom": 49, "magnetic_order": "none"}, "notes_on_the_results": {"notes": ["Part of Y 4d lies far down, among the s bands, which pull its lower mark down to −7.1 eV, so that isn't given as a value.", "Within 1.5 eV of the Fermi level the density of states, per eV and atom and averaged over about 0.1 eV, is highest (0.88) at +0.60 eV. It stays above half of that from +0.33 to +1.08 eV. Unaveraged, it is under 0.002, as in a gap or a very light band, from about −1.52 to −0.87 eV."]}, "run_times": {"this_property": ["Our DFT code, r²SCAN+rVV10 single point with density of states (12 atoms, 180 k-points, 1,210-point k-mesh for the density of states): 1.9 min on 16 vCPUs (Intel Xeon)."]}}